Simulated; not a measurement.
{"material": "amorphous SiO₂/largely crystalline HfO₂ with an oxide layer of 75% Ce and 25% Tc", "family": "dipole layers between amorphous silica and largely crystalline hafnia", "design": {"dopant": "Ce", "codopant": "Tc", "share": 25}, "added_cations_1e14_per_cm2": {"Ce": 5.44, "Tc": 1.81}, "method": "Learned potentials made this structure. NEP89 quenched the two films, and PET-MAD relaxed them, and then, with every mass set to 25 u, melted the middle of the stack at 5000 K, held it at 3200 K for 4.5 ps, cooled it to 1400 K in 9 ps and then to 100 K, and relaxed it. r²SCAN at 500 eV (PAW, Γ point, dipole correction) then relaxed it for up to 12 steps, towards 0.12 eV/Å. Atoms tagged 0 stayed where the potentials put them, and those tagged 2 moved as one body. The undoped stacks' and crystalline oxides' values were calculated beforehand in the DFT code, with the same PAW files. A threshold shift is the vacuum step of a blank, which is the same stack with a layer of HfO₂, less this stack's. In trials with Tc alone, no chain of bonds joined the silica to the hafnia in 8 of 11 cells. The shift of such a cell is that of two separate faces with the oxide between them, and not of a bonded gate stack.", "check_against_measurements": "This method missed its check: for six elements, differences between mean shifts were 0.32 V off, where 0.25 was allowed and predicting no change gives 0.44. That supports a large change's direction, and not its size. The other quantities are unchecked. No measured shift was compared for Ce. No measured shift was compared for Tc.", "limits": "There is no silicon channel, gate metal or fixed charge, and the layer was put at the interface by hand. The potentials have no explicit long-range electrostatics. PET-MAD's energies favour large dipoles more than r²SCAN's do, so it probably exaggerates differences between layers. The slab's free faces can set its gap. The melt's height is fixed by an assumed volume for each oxide, which the added thickness mostly repeats.", "note": "This is one small glass. Its step scatters from glass to glass by 0.6 to 1.2 V, depending on the layer, so only the mean of many is a prediction. A state's shares are as the DFT code divides it among the atoms, and another division would give other shares.", "zero_of_the_shifts": "The blank only adds HfO₂ to HfO₂, which should shift nothing, yet its vacuum step lies 0.26 ± 0.05 V from that of the stack with no layer, for an unknown cause. So the zero of these shifts is unsure by about that much, and those from the blank were mostly more negative than the measured ones.", "threshold_shift_of_all_cells_V": {"mean": -0.52, "standard_error": 0.061, "cells": 114, "mean_from_the_stack_with_no_layer": -0.253}, "left_out_of_the_mean_because": "the gap was under 0.2 eV", "r2SCAN": {"vacuum_step_hafnia_less_silica_eV": 0.939, "slab_gap_eV": 0.075, "highest_filled_state_shares": {"Si": 0.0, "O": 0.94, "Hf": 0.05, "Ce": 0.02, "Tc": 0.0}, "lowest_empty_state_shares": {"Si": 0.0, "O": 0.07, "Hf": 0.0, "Ce": 0.89, "Tc": 0.03}, "threshold_shift_V": -2.565, "largest_force_left_eV_per_angstrom": 0.31, "dopants": {"Ce": {"effective_coordination_number": 4.51, "oxygen_bond_angstrom": 2.186, "share_of_its_oxygens_on_Si": 0.45, "share_of_its_oxygens_on_Hf": 0.52}, "Tc": {"effective_coordination_number": 3.81, "oxygen_bond_angstrom": 1.715, "share_of_its_oxygens_on_Si": 0.25, "share_of_its_oxygens_on_Hf": 0.12}}, "Si_O_Si_bridges": 39, "oxygens_on_one_Si": 18, "O_O_bonds": 0}, "structure_from_the_learned_potentials": {"cell_angstrom": [10.5, 10.5, 30.0], "elements": "Si Si O O Si O O Si O Si Si Si O O O O Si Si O O O O Si O O O O O Si O Si O O O O O Si O Si O Si O O O O O O O O O Si O Si Si Si Si O Si O O O O O Si Si O O O O O O Si O O O O O O Hf O O O O O Hf O O Hf O Hf O O Hf O O O Hf Hf O Hf Hf O O Hf O O O O Hf Hf O Hf Hf Hf O O O O Hf O O O O O O O Hf O Hf Hf O O Hf O O O O Hf Hf Hf O Hf O O O Ce O O O Ce Ce O O O O O O Ce O O O O Ce Ce O O O Tc Tc O O", "tags": "100111101110010111010010101001011010100111000111111010001110000100111010112212212112222221111121121222211212222121211112221111112122212121211122111111111111111111111111111", "positions_angstrom": [[0.318, 7.786, 15.902], [10.06, 7.42, 6.205], [2.42, 7.739, 7.343], [3.566, 8.055, 9.71], [0.89, 2.49, 17.552], [0.666, 3.404, 9.412], [6.355, 4.923, 10.204], [6.4, 3.985, 6.751], [8.23, 0.89, 10.45], [3.661, 3.112, 17.208], [9.856, 10.142, 17.264], [7.18, 6.887, 5.899], [9.618, 8.591, 7.257], [5.926, 10.452, 13.455], [2.889, 2.609, 8.267], [0.454, 9.535, 9.676], [10.134, 3.437, 10.647], [7.788, 4.704, 9.518], [6.654, 5.325, 5.809], [10.372, 4.708, 11.594], [2.307, 5.9, 5.548], [6.117, 7.909, 5.168], [5.03, 4.764, 11.07], [0.992, 3.598, 6.742], [3.986, 4.085, 9.957], [8.722, 7.001, 5.339], [8.193, 5.731, 12.88], [6.251, 1.048, 8.315], [8.091, 9.01, 7.622], [4.396, 6.182, 11.468], [3.432, 8.661, 8.194], [2.231, 0.858, 10.408], [3.624, 7.073, 15.311], [0.709, 1.144, 8.189], [8.623, 3.419, 10.074], [4.889, 4.062, 7.321], [9.216, 5.916, 11.725], [2.571, 5.163, 8.022], [4.986, 8.916, 5.793], [2.305, 7.585, 12.115], [1.526, 0.104, 9.15], [4.72, 2.709, 16.074], [0.806, 8.001, 5.301], [0.138, 6.085, 6.966], [6.625, 2.439, 6.17], [7.427, 8.962, 11.831], [5.731, 0.165, 10.724], [8.664, 5.972, 10.094], [0.511, 9.512, 12.632], [10.172, 7.294, 11.873], [3.697, 7.634, 11.288], [2.778, 10.134, 8.186], [0.881, 7.954, 12.815], [1.266, 2.675, 8.076], [3.678, 4.028, 8.388], [6.469, 0.862, 6.69], [5.518, 10.007, 16.105], [5.993, 9.619, 12.07], [9.317, 3.061, 14.189], [7.447, 4.266, 7.95], [7.717, 10.283, 6.634], [4.834, 8.659, 7.399], [3.55, 8.438, 5.106], [6.979, 0.358, 9.631], [1.484, 5.181, 6.796], [7.299, 7.582, 7.384], [0.928, 1.417, 14.297], [7.654, 9.42, 9.116], [8.303, 0.04, 16.901], [5.354, 0.035, 5.766], [4.673, 8.692, 12.015], [2.321, 7.546, 5.728], [2.582, 9.519, 19.001], [0.811, 7.457, 14.369], [3.72, 4.387, 24.842], [6.166, 7.881, 24.89], [4.978, 0.747, 20.781], [6.485, 6.129, 23.078], [7.602, 0.881, 23.358], [7.589, 8.236, 14.82], [3.764, 6.126, 22.882], [9.528, 6.779, 16.322], [0.086, 4.569, 21.281], [9.019, 9.629, 22.881], [7.603, 4.38, 23.364], [8.973, 7.882, 24.839], [3.719, 0.882, 24.833], [2.354, 7.878, 23.36], [6.161, 0.877, 24.883], [9.372, 6.163, 20.827], [7.128, 1.719, 15.226], [7.672, 9.453, 19.32], [9.161, 9.588, 20.708], [8.899, 3.621, 18.93], [8.967, 0.883, 24.834], [10.396, 2.113, 11.662], [7.225, 10.135, 15.132], [10.267, 6.129, 24.467], [7.844, 7.749, 21.209], [2.354, 4.38, 23.364], [5.019, 9.627, 24.462], [6.484, 2.631, 23.076], [1.239, 9.63, 23.08], [6.89, 4.184, 19.63], [0.27, 6.102, 19.131], [6.164, 4.376, 24.894], [5.766, 5.464, 15.036], [9.013, 2.634, 22.882], [5.016, 6.128, 24.47], [2.351, 0.881, 23.362], [3.764, 2.637, 22.883], [6.555, 7.68, 19.499], [7.605, 7.879, 23.363], [3.766, 2.57, 20.725], [1.235, 6.129, 23.073], [2.493, 7.873, 21.178], [8.891, 0.447, 13.543], [5.588, 5.764, 19.663], [6.52, 0.617, 19.601], [8.971, 4.387, 24.84], [3.767, 9.627, 22.877], [1.234, 2.63, 23.072], [2.59, 0.905, 21.266], [2.29, 2.37, 16.713], [5.074, 7.943, 20.913], [7.92, 4.551, 21.26], [9.605, 5.212, 17.81], [3.137, 6.92, 18.911], [10.266, 9.629, 24.469], [3.85, 6.25, 20.672], [0.916, 7.877, 24.89], [0.91, 0.881, 24.891], [5.016, 2.63, 24.469], [10.404, 7.97, 20.829], [0.914, 4.377, 24.89], [10.296, 9.329, 15.926], [3.723, 7.88, 24.832], [3.746, 9.632, 20.687], [10.265, 2.63, 24.467], [1.299, 7.898, 19.252], [7.843, 4.756, 16.715], [7.384, 6.635, 15.893], [6.49, 9.628, 23.07], [9.013, 6.131, 22.881], [10.458, 1.172, 17.264], [9.399, 9.612, 11.175], [8.142, 6.168, 19.119], [5.639, 3.214, 20.708], [0.014, 3.676, 16.833], [4.152, 0.876, 14.996], [10.212, 2.674, 20.805], [1.17, 2.759, 19.088], [3.376, 1.373, 13.036], [10.369, 0.652, 20.665], [6.797, 2.248, 18.449], [5.193, 9.477, 18.952], [3.239, 4.68, 14.058], [3.905, 1.836, 11.202], [10.21, 9.31, 18.604], [3.499, 4.779, 16.9], [2.963, 4.42, 21.148], [5.009, 3.556, 12.112], [8.138, 2.527, 16.735], [3.878, 8.693, 17.322], [6.311, 7.374, 17.352], [7.764, 0.764, 21.157], [1.436, 7.645, 17.056], [10.044, 1.748, 13.426], [4.05, 5.432, 15.303], [2.954, 10.012, 15.982], [3.958, 2.825, 18.715]]}, "structure_after_r2SCAN": {"cell_angstrom": [10.5, 10.5, 30.0], "elements": "Si Si O O Si O O Si O Si Si Si O O O O Si Si O O O O Si O O O O O Si O Si O O O O O Si O Si O Si O O O O O O O O O Si O Si Si Si Si O Si O O O O O Si Si O O O O O O Si O O O O O O Hf O O O O O Hf O O Hf O Hf O O Hf O O O Hf Hf O Hf Hf O O Hf O O O O Hf Hf O Hf Hf Hf O O O O Hf O O O O O O O Hf O Hf Hf O O Hf O O O O Hf Hf Hf O Hf O O O Ce O O O Ce Ce O O O O O O Ce O O O O Ce Ce O O O Tc Tc O O", "tags": "100111101110010111010010101001011010100111000111111010001110000100111010112212212112222221111121121222211212222121211112221111112122212121211122111111111111111111111111111", "positions_angstrom": [[0.541, 7.918, 15.647], [10.06, 7.42, 6.205], [2.42, 7.739, 7.343], [3.675, 8.02, 9.659], [1.13, 2.633, 17.185], [0.713, 3.489, 9.382], [6.35, 4.694, 10.229], [6.4, 3.985, 6.751], [8.187, 0.881, 10.47], [3.866, 3.258, 16.954], [10.113, 10.279, 16.951], [7.18, 6.887, 5.899], [9.618, 8.591, 7.257], [5.971, 10.491, 13.325], [2.889, 2.609, 8.267], [0.41, 9.481, 9.579], [10.172, 3.456, 10.606], [7.778, 4.645, 9.534], [6.654, 5.325, 5.809], [10.28, 4.681, 11.639], [2.307, 5.9, 5.548], [6.117, 7.909, 5.168], [5.013, 4.672, 11.085], [0.992, 3.598, 6.742], [3.95, 4.081, 9.955], [8.722, 7.001, 5.339], [8.307, 5.901, 13.112], [6.251, 1.048, 8.315], [8.091, 9.01, 7.622], [4.498, 6.144, 11.431], [3.432, 8.661, 8.194], [2.17, 0.81, 10.392], [3.822, 7.013, 15.18], [0.709, 1.144, 8.189], [8.69, 3.385, 9.989], [4.889, 4.062, 7.321], [9.194, 5.937, 11.816], [2.571, 5.163, 8.022], [4.986, 8.916, 5.793], [2.308, 7.498, 11.862], [1.493, 0.069, 9.132], [4.872, 3.135, 15.68], [0.806, 8.001, 5.301], [0.138, 6.085, 6.966], [6.625, 2.439, 6.17], [7.374, 8.864, 11.683], [5.686, 0.077, 10.643], [8.533, 5.936, 10.235], [0.586, 9.515, 12.41], [10.18, 7.289, 11.788], [3.769, 7.574, 11.223], [2.778, 10.134, 8.186], [0.963, 7.963, 12.621], [1.266, 2.675, 8.076], [3.678, 4.028, 8.388], [6.469, 0.862, 6.69], [5.646, 10.236, 16.006], [5.981, 9.576, 12.018], [9.495, 3.041, 13.983], [7.447, 4.266, 7.95], [7.717, 10.283, 6.634], [4.834, 8.659, 7.399], [3.55, 8.438, 5.106], [6.964, 0.338, 9.625], [1.484, 5.181, 6.796], [7.299, 7.582, 7.384], [1.06, 1.357, 14.153], [7.656, 9.423, 9.099], [8.549, 0.152, 16.62], [5.354, 0.035, 5.766], [4.668, 8.641, 12.02], [2.321, 7.546, 5.728], [2.877, 9.603, 18.634], [1.022, 7.489, 14.147], [4.046, 4.48, 24.477], [6.491, 7.974, 24.525], [5.327, 0.78, 20.525], [6.811, 6.222, 22.713], [7.928, 0.974, 22.993], [7.805, 8.427, 14.445], [4.09, 6.219, 22.517], [9.738, 6.941, 15.996], [0.399, 4.682, 20.903], [9.344, 9.722, 22.516], [7.928, 4.473, 22.999], [9.298, 7.975, 24.474], [4.045, 0.975, 24.468], [2.679, 7.971, 22.995], [6.486, 0.97, 24.518], [9.697, 6.251, 20.484], [7.303, 1.785, 14.914], [7.946, 9.584, 18.991], [9.474, 9.716, 20.367], [9.164, 3.726, 18.493], [9.292, 0.976, 24.469], [10.528, 2.1, 11.513], [7.338, 10.239, 15.027], [10.592, 6.222, 24.102], [8.153, 7.832, 20.83], [2.679, 4.474, 22.999], [5.344, 9.72, 24.096], [6.81, 2.724, 22.711], [1.564, 9.723, 22.715], [7.212, 4.286, 19.259], [0.568, 6.21, 18.754], [6.49, 4.469, 24.528], [5.922, 5.51, 14.665], [9.338, 2.728, 22.517], [5.342, 6.221, 24.104], [2.676, 0.974, 22.997], [4.089, 2.73, 22.518], [6.891, 7.775, 19.14], [7.931, 7.972, 22.998], [4.116, 2.617, 20.405], [1.56, 6.222, 22.708], [2.811, 7.953, 20.799], [9.025, 0.433, 13.374], [5.883, 5.831, 19.283], [6.809, 0.766, 19.29], [9.296, 4.48, 24.474], [4.092, 9.72, 22.512], [1.559, 2.723, 22.707], [2.924, 0.988, 20.877], [2.554, 2.448, 16.362], [5.408, 8.004, 20.554], [8.236, 4.63, 20.878], [9.875, 5.369, 17.436], [3.466, 7.047, 18.533], [10.591, 9.722, 24.104], [4.178, 6.339, 20.32], [1.241, 7.97, 24.524], [1.235, 0.974, 24.526], [5.341, 2.723, 24.104], [10.709, 8.073, 20.483], [1.239, 4.47, 24.525], [10.568, 9.471, 15.613], [4.048, 7.973, 24.467], [4.061, 9.709, 20.349], [10.59, 2.723, 24.102], [1.569, 8.008, 18.928], [8.134, 4.881, 16.285], [7.661, 6.68, 15.325], [6.815, 9.721, 22.705], [9.338, 6.224, 22.516], [10.685, 1.319, 16.917], [9.353, 9.532, 11.112], [8.446, 6.256, 18.754], [6.024, 3.169, 20.265], [0.301, 3.827, 16.43], [4.255, 1.012, 14.859], [10.466, 2.769, 20.444], [1.44, 2.914, 18.703], [3.353, 1.263, 12.847], [10.717, 0.721, 20.337], [7.086, 2.335, 18.036], [5.477, 9.538, 18.63], [3.336, 4.686, 13.923], [3.904, 1.76, 11.1], [10.487, 9.432, 18.266], [3.619, 4.913, 16.811], [3.343, 4.49, 20.747], [4.985, 3.448, 12.096], [8.385, 2.678, 16.39], [4.167, 8.704, 17.063], [6.605, 7.44, 16.875], [8.119, 0.923, 20.771], [1.673, 7.745, 16.763], [10.197, 1.701, 13.268], [4.252, 5.369, 15.132], [3.154, 10.072, 15.6], [4.276, 2.674, 18.347]]}, "run_times": ["melt and quench of 2 cells with the learned potential PET-MAD, 64 runs (171 atoms): 2,659 to 7,281 s each on 4 vCPUs (AMD EPYC, Intel Xeon).", "r²SCAN relaxation, 127 runs (171 atoms): 703 to 15,956 s each on 16 vCPUs (AMD EPYC, Intel Xeon).", "HSE06 single point, 4 runs (171 atoms): 905 to 3,491 s each on 16 vCPUs (AMD EPYC, Intel Xeon).", "r²SCAN relaxation, with no result as it passed its time limit: 21,604 s on 16 vCPUs (AMD EPYC)."]}